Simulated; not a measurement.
{"formula": "BeBr2", "space_group": "Ibam", "property": "effective masses", "method": {"name": "r²SCAN+rVV10 without spin–orbit coupling or phonons, as the bare bands' conductivity masses, averaged over each edge's carriers at 300 K", "program": "The DFT code and BoltzTraP2 26.3.1", "known_error": "We have no test on bands as narrow as its holes', whose masses depend strongly on the functional, and whose real carriers often hop as small polarons, while in our tests the electrons' masses of 12 semiconductors were 8% off HSE06's."}, "notes": ["A carrier's mass is the harmonic mean over directions.", "The distance to the next band is the least at one k-point, among the states within 0.1 eV of the edge.", "Coordinates of k are in the reciprocal axes of the conventional cell.", "The remaining notes are on the crystal's structure and ground state.", "The gap of a halide in r²SCAN+rVV10 is typically 25 to 35% too narrow, by our tests."], "caution": "The crystal's structure or ground state is in some doubt; see the notes after the results.", "values": {"electron_mass_mₑ": 0.55, "electron_masses_by_direction_mₑ": {"along c": 0.49, "along a": 0.54, "along b": 0.63}, "electron_density_of_states_mass_mₑ": 0.55, "effective_density_of_conduction_states_at_300_K_per_cm3": 1e+19, "conduction_bottom_at": "Γ", "distance_to_the_next_conduction_band_eV": 0.12, "hole_mass_mₑ": 3.2, "hole_masses_by_direction_mₑ": {"along a": 2.2, "along c": 2.4, "along b": 14}, "hole_density_of_states_mass_mₑ": 5.4, "effective_density_of_valence_states_at_300_K_per_cm3": 3.1e+20, "valence_top_at": "near k = (0.53, 0, 0)", "distance_to_the_next_valence_band_eV": 0.32}, "structure": {"cell": {"a": 5.492, "b": 10.362, "c": 5.52}, "sites": [["Be", "4a", 0, 0, 0.25], ["Br", "8j", 0.2185, 0.1162, 0]], "relaxed_in": "r²SCAN+rVV10", "starting_structure": "a measured one from the Crystallography Open Database"}, "ground_state": {"method": "r²SCAN+rVV10", "program": "dft", "energy_above_hull_meV_per_atom": 0, "magnetic_order": "none"}, "notes_on_the_results": {"notes": ["The remaining notes are on the crystal's structure and ground state.", "Learned potentials relaxed some other structures of this formula and put them higher, and DFT didn't calculate them, so one may still be lower."]}, "run_times": {"this_property": ["r²SCAN+rVV10 single point with band energies, 2 runs (6 atoms, 72 k-points): 5 s (bands at 1 k-point) and 8 s (bands at 65 k-points) on 4 vCPUs (AMD EPYC).", "r²SCAN+rVV10 single point with band energies, 4 runs (6 atoms, 72 k-points): from 5 s to 8 s (both of those: bands at 320 k-points) on 16 vCPUs (AMD EPYC), summing to 28 s.", "BoltzTraP2, band interpolation and Boltzmann transport (6 atoms, 6 bands, 562 irreducible k-points): 7 s on 4 vCPUs (Intel Xeon).", "Together these used 8.8 vCPU-minutes."]}}